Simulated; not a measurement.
{"formula": "BaHo2PdO5", "space_group": "P4/mbm", "property": "orbital make-up of the electronic states", "method": {"name": "r²SCAN, with Löwdin's projections of the states", "program": "our DFT code", "known_error": "In our tests on 61 crystals, our DFT code and VASP agreed within 0.05 eV on a centre and 1 point on a share nine times in ten, but another choice of orbitals often changes a share by 10 to 60% of itself, and typically moves a centre by 0.1 eV, or by 0.3 for an early metal's d and 0.7 for a metal's p."}, "notes": ["Our DFT code projects the states on free atoms' orbitals, made orthogonal by Löwdin's method, and our own script averages over energy, so counts and shares are approximate.", "A shell's centre is the mean energy of the middle 80% of its filled states, over all its element's atoms, and its marks are the means around their 10% and 90% points. Its count includes its share of the bonds, so a formally empty shell has one too.", "What a shell has below the lowest energy that is counted, as in the 2s bands of N, O and F, is left out, so its count can be short.", "Energies are from the valence-band top, and states are counted down to −12 eV, or −17 for Ba 5p. A shell may have gaps between its marks, so its centre is a mean and needn't be a level. Weight in a distant band can pull a mark far out, and the centre too.", "The shares of the highest filled and the lowest empty state are means over any states that are degenerate with them. Those within 0.3 eV can differ, since a flatter band nearby can outweigh that state.", "The rest of the states lies in shells that aren't named, such as most elements' outer s, or in no orbital, as between the atoms. Most metals' empty p shells aren't projected on, so their neighbours' counts and shares take in part of that weight.", "The empty d shell of Ba is projected on for the shares, and not for the counts.", "The d shells of Ba and Ho are wide enough to take in part of the neighbours' states, so their weight in the filled states can be too high.", "These states are calculated without spin–orbit coupling, which would split Ba 5p.", "The remaining notes are on the crystal's structure and ground state.", "Ho is calculated as trivalent, with its 4f electrons held in the core, so their moment and levels are left out. Its PAW file is pslibrary's, regenerated with an added f projector that was set by agreement with VASP.", "The gap in r²SCAN is usually too narrow, but the 4f levels that are left out, above all Pr's and Tb's, can really lie inside a wide gap, and make the real one narrower still."], "values": {"filled_shells": {"Ba 5p": {"electrons_per_atom": 5.9, "centre_eV": -11.45, "lower_mark_eV": -11.6, "upper_mark_eV": -10.1}, "Ho 5d": {"electrons_per_atom": 1.3, "centre_eV": -3.11, "lower_mark_eV": -5.3, "upper_mark_eV": -1.2}, "Pd 4d": {"electrons_per_atom": 8.6, "centre_eV": -2.5, "lower_mark_eV": -5.3, "upper_mark_eV": -0.4}, "O 2p": {"electrons_per_atom": 5.0, "centre_eV": -2.62, "lower_mark_eV": -4.9, "upper_mark_eV": -0.6}}, "shares_within_0.3_eV_of_the_valence_band_top_percent": {"O 2p": 63, "Pd 4d": 32, "Ho 5d": 1, "Ba 5d": 1, "the rest": 2}, "shares_within_0.3_eV_of_the_conduction_band_bottom_percent": {"Pd 4d": 47, "O 2p": 36, "Ho 5d": 7, "the rest": 10}, "shares_of_the_highest_filled_state_percent": {"O 2p": 74, "Pd 4d": 22, "Ba 5d": 2, "Ho 5d": 1, "the rest": 1}, "shares_of_the_lowest_empty_state_percent": {"Pd 4d": 47, "O 2p": 33, "Ho 5d": 9, "Ba 5d": 1, "the rest": 11}}, "structure": {"cell": {"a": 6.48, "c": 5.847}, "sites": [["Ba", "2a", 0, 0, 0], ["Ho", "4h", 0.1731, 0.6731, 0.5], ["Pd", "2d", 0, 0.5, 0], ["O", "2b", 0, 0, 0.5], ["O", "8k", 0.3592, 0.8592, 0.2603]], "relaxed_in": "r²SCAN", "starting_structure": "a measured one from the Crystallography Open Database"}, "ground_state": {"method": "r²SCAN", "program": "our DFT code", "energy_above_hull_meV_per_atom": 3, "magnetic_order_without_4f_moments": "none"}, "notes_on_the_results": {"notes": ["The highest energy at which Ba 5p holds most of the states is −11.09 eV, and the next band begins 5.35 eV above that."]}, "run_times": {"this_property": ["Our DFT code, r²SCAN single point with density of states, 2 runs (18 atoms, 80 k-points, 810-point k-mesh for the density of states): 20 to 22 s each on 16 vCPUs (AMD EPYC).", "Of these, the runs added for the analysis of the shells (methods run: r²SCAN) used 5.9 vCPU-minutes.", "Of these, the runs added for the analysis of the band edges (methods run: r²SCAN) used 5.3 vCPU-minutes.", "A calculation may also rest on runs that weren't added for it."]}}